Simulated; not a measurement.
{"formula": "KTlPu2Br8", "space_group": "P2/m", "property": "magnetic ground state among collinear orders", "method": {"name": "r²SCAN+U (U = 1 eV on Pu)", "program": "dft", "known_error": "Our tests don't give its error for the magnetic order of a compound of Np or Pu, and it can choose the wrong order, or give one to a crystal that really has none."}, "notes": ["The moments are spins alone, and a site's is that within a sphere whose radius is about 0.4 of its atom's shortest bond.", "The values with spin–orbit coupling rest on a further run, with no atom moved and the spins started along c. All the others leave it out. A small change in an actinide's spin doesn't show that the coupling matters little.", "The moments on plutonium are the spins alone, without the orbital moment, which opposes the spin and is usually as large or larger. The real moments on plutonium, and their order, may be quite different, or they may vanish. With five 5f electrons plutonium's real moment is about 1 μB at most, and with six it is zero, so a larger spin here doesn't mean a larger real moment.", "With spin–orbit coupling a gap in r²SCAN+U is usually too narrow, so it needn't be nearer the real one than the gap without."], "caution": "Some of these results are doubtful; see the notes after them.", "structure": {"cell": {"a": 6.95, "b": 9.002, "c": 7.54, "beta": 91.85}, "sites": [["K", "1a", 0, 0, 0], ["Tl", "1b", 0, 0.5, 0], ["Pu", "2l", 0.5, 0.2497, 0.5], ["Br", "2m", 0.2709, 0, 0.632], ["Br", "2n", 0.2704, 0.5, 0.6292], ["Br", "4o", 0.2761, 0.2479, 0.1814]], "relaxed_in": "r²SCAN+U (U = 1 eV on Pu)", "starting_structure": "a calculated one from the Alexandria database"}, "values": {"magnetic_order": "antiferromagnetic", "kind_of_order_is_decided_in_this_method": false, "net_moment_μB_per_formula_unit": 0.0, "site_moments_μB": {"Pu": [4.79, -4.79]}, "with_spin_orbit": {"sizes_of_spin_moments_μB": {"Pu": 4.62}}, "without_it_on_the_same_k_points": {"sizes_of_spin_moments_μB": {"Pu": 4.79}}, "list_of_orders": [{"order": "spins opposed in half of the Pu–Pu pairs at 4.50 Å, none at 6.95 Å and none at 7.54 Å", "energy_meV_per_magnetic_atom": -0.5}, {"order": "spins opposed in half of the Pu–Pu pairs at 4.50 Å, all at 6.95 Å and none at 7.54 Å", "energy_meV_per_magnetic_atom": -0.4}, {"order": "spins opposed in all of the Pu–Pu pairs at 4.50 Å, all at 6.95 Å and all at 7.54 Å", "energy_meV_per_magnetic_atom": -0.4}, {"order": "spins opposed in all of the Pu–Pu pairs at 4.50 Å, none at 6.95 Å and all at 7.54 Å", "energy_meV_per_magnetic_atom": -0.3}, {"order": "the ground state's order (spins opposed in all of the Pu–Pu pairs at 4.50 Å, none at 6.95 Å and none at 7.54 Å)", "energy_meV_per_magnetic_atom": -0.3}, {"order": "parallel spins", "energy_meV_per_magnetic_atom": 0}]}, "ground_state": {"method": "r²SCAN+U", "program": "dft", "energy_above_hull_meV_per_atom": 55}, "notes_on_the_results": {"notes": ["By their coarse meshes of k-points, the list's energies can be several meV off.", "The lowest orders that were compared lie within 1 meV per magnetic atom of each other, so in this method the crystal would order only below about 10 K, if at all, unless other pairs of spins couple more strongly.", "The magnetic order is undecided, since the lowest states are too close to rank with confidence. One of them has a net moment of 10.0 μB per formula unit, and the values are for another. Spins are opposed in all of the Pu–Pu pairs at 4.50 Å. The spins form alternating (010) layers, 4.5 Å apart.", "This is the lowest state found from 16 collinear starts. The list's distances and energies, per Pu, are from rougher runs with fewer k-points, on the structure relaxed from parallel spins. With the full k-points, and relaxed only where that promised a gain, this state lies 0.4 meV per Pu below parallel spins. Relaxing this order promised next to no gain, so its structure is the one to which the parallel start relaxed. The order that is lowest in the list has no final run to set against this one, so the pattern of the opposed spins is in doubt. The gap depends on the order: in r²SCAN+U and on the same k-points, another state, with a net moment of 10.0 μB per formula unit, has a gap that is 0.25 eV narrower. The list leaves out further states, from −0.3 up.", "The electrons with a U may settle in several states, and this is the lowest that a search found in this cell."]}}